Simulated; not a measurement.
{"formula": "La6FeGa2", "space_group": "P-62m", "property": "magnetocrystalline anisotropy and orbital moments", "method": {"name": "r²SCAN with spin–orbit coupling, in the projected form, by second variation, summed by tetrahedra", "program": "dft", "known_error": "On 20 ferromagnetic metals in our tests, given their measured structures and orders, it had the measured easy direction for 16 and the anisotropy constant within a factor of two for 10, but another order can reverse its sign. r²SCAN has no unique form for spins that can tilt. On 60 random magnets with small cells, in the DFT code but with smearing, older PAW data and coarser k-meshes, the spin–orbit part in its multicollinear form, which we trust less, differed from the projected form's by a median of 21%, and had the other sign for 6. In the projected form, second variation came within 10% of self-consistent runs for 56 of the 58 of those that had both."}, "notes": ["The anisotropy is for 0 K, and includes the dipolar energy. We haven't tested the orbital moments against measurements.", "An element's sites are numbered as they come in the structure.", "The remaining notes are on the crystal's structure and ground state.", "r²SCAN puts the magnetic metals Cr, Fe and Co too low in energy beside many of their compounds, so one that has been made can seem unstable, most of all where that element is among its competing phases.", "r²SCAN can give a metal moments that are too large, or that the real one lacks, and can choose the wrong order."], "caution": "The crystal's structure or ground state is in some doubt; see the notes after the results.", "values": {"anisotropy_constant_MJ_per_m3": -0.064, "anisotropy_energy_meV_per_magnetic_atom": -0.11, "easy_plane_at_right_angles_to": "c", "direction_is_clear_of_the_k_point_error": true, "orbital_moments_μB": {"spins along c": {"La1": -0.012, "Fe": 0.04}, "spins along [120]": {"La1": -0.009, "Fe": 0.04}}}, "structure": {"cell": {"a": 8.126, "c": 4.64}, "sites": [["La", "3f", 0.42, 0, 0], ["La", "3g", 0.7625, 0, 0.5], ["Fe", "1a", 0, 0, 0], ["Ga", "2d", "1/3", "2/3", 0.5]], "relaxed_in": "r²SCAN", "starting_structure": "a calculated one from the Alexandria database"}, "ground_state": {"method": "r²SCAN", "program": "dft", "energy_above_hull_meV_per_atom": 56, "magnetic_order": "antiferromagnetic"}, "notes_on_the_results": {"notes": ["In the calculated order, spins are opposed in all of the Fe–Fe pairs at 4.64 Å. The real crystal's pattern can be another.", "Spin–orbit coupling is added to the collinear state by second variation. In r²SCAN the spin moments within atomic spheres are La1 ±0.17 and ±0.11; Fe ±2.67 μB.", "The spins lie in the plane at right angles to c. Along c they cost 0.105 meV per magnetic atom more, so K = −0.064 MJ/m³, to within about 0.016 from the k-points and how they are summed. The order has less symmetry than the crystal, and this is for the domain whose spins are reversed by the shortest step along [110] and kept by that along a.", "In meV per magnetic atom, the energy along [120] less that along c is made of −0.053 from spin–orbit coupling in second variation with smearing, −0.054 from removing the smearing and +0.002 from the dipolar fields between the atoms (without a sample's shape). Half the change in each element's spin–orbit energy is La +0.078, Fe −0.154, Ga +0.011. That splits what two elements cause together equally between them, and would add up to the first part if second order were exact. The shares leave out what removing the smearing adds, so they are at best a rough guide to which element causes the anisotropy.", "Orbital moments are means over a site's atoms, projected on orthogonalised (Löwdin) atomic orbitals, in second variation, and positive where parallel to the atom's spin.", "The dipolar part is summed over the spin density of the run without spin–orbit coupling. It leaves out each atom's field on itself, taking an atom to be all the points that lie nearest to it. With touching spheres as the atoms, it would be +0.005 meV per magnetic atom, in place of +0.002.", "In its projected form, r²SCAN sees the spin density only along the direction that is being tested, so a tilt of the spins away from that direction has no exchange field.", "The finest k-mesh has 600 points. The directions' energies are summed on it by tetrahedra, which have no smearing but converge more slowly with the k-mesh. The density, the spin and orbital moments and the elements' shares have a Gaussian smearing of 0.1 eV. The PAW data and the cutoff, of 561 eV, are the defaults of the DFT code.", "The remaining notes are on the crystal's structure and ground state.", "The crystal's relaxation moved far from the starting structure.", "A non-collinear magnetic order, of which none was calculated, is likely to be lower.", "In its magnetic order, a distortion shifts atoms by up to 0.02 Å, which is averaged out in the structure that is given."]}, "run_times": {"this_property": ["r²SCAN single point (18 atoms, 75 k-points, spin-polarised): 1.8 min on 8 vCPUs (Intel Xeon).", "NumPy and SciPy, dipolar sum over the spin density: 16 s on 8 vCPUs (Intel Xeon).", "r²SCAN single point with force-theorem magnetic anisotropy, continued from the converged state (18 atoms, 75 k-points, 600-point k-mesh for the non-self-consistent bands, spin-polarised): 23 min on 8 vCPUs (Intel Xeon).", "Together these used 3.4 vCPU-hours."]}}